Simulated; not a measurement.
{"formula": "Ti4Ni15Pd", "space_group": "P4/mmm", "property": "plasma frequency and Fermi velocity", "method": {"name": "r²SCAN", "program": "The DFT code and BoltzTraP2 26.3.1", "known_error": "In our tests on 28 metals, its plasma frequencies missed the measured ones by 13% in the median and were mostly too high, most of all in the magnets Fe and FeSn, at 1.7 and 2.6 times the measured."}, "notes": ["BoltzTraP2 interpolated the bands from 588 irreducible k-points. The sums over the Fermi surface are at 300 K, without spin–orbit coupling. The plasma frequency is Drude's, unscreened. All electrons are taken to have one mean free path λ, which isn't calculated. Correlations that make electrons heavier are left out.", "These are the figures of the magnetic order that is given, and can change much with that order.", "The remaining notes are on the crystal's structure and ground state.", "r²SCAN can give a metal moments that are too large, or that the real one lacks, and can choose the wrong order."], "caution": "The crystal's structure or ground state is in some doubt; see the notes after the results.", "structure": {"cell": {"a": 3.574, "c": 17.93}, "sites": [["Ti", "2g", 0, 0, 0.1996], ["Ti", "2g", 0, 0, 0.4002], ["Ni", "1c", 0.5, 0.5, 0], ["Ni", "2e", 0, 0.5, 0.5], ["Ni", "2h", 0.5, 0.5, 0.2027], ["Ni", "2h", 0.5, 0.5, 0.4009], ["Ni", "4i", 0, 0.5, 0.1033], ["Ni", "4i", 0, 0.5, 0.3017], ["Pd", "1a", 0, 0, 0]], "relaxed_in": "r²SCAN", "starting_structure": "a calculated one from the Alexandria database"}, "values": {"plasma_frequency_eV": 2.78, "rms_fermi_velocity_1e5_m_per_s": 2.47, "resistivity_times_mean_free_path_1e-16_ohm_m2": 20.7, "lowest_plasma_frequency_eV": 1.8, "highest_plasma_frequency_eV": 3.15, "resistivity_times_mean_free_path_along_best_axis_1e-16_ohm_m2": 15.4, "resistivity_times_mean_free_path_along_worst_axis_1e-16_ohm_m2": 63.5, "spin_polarisation_of_current_percent": 17}, "ground_state": {"method": "r²SCAN", "program": "dft", "energy_above_hull_meV_per_atom": 44, "magnetic_order": "ferromagnetic", "kind_of_order_is_decided_in_this_method": false}, "notes_on_the_results": {"notes": ["The plasma frequency is 3.15 eV in the ab plane and 1.80 along c, with a root mean square of 2.78.", "The resistivity times λ is 15.4 × 10⁻¹⁶ Ω m² in the ab plane and 63.5 along c, with a harmonic mean of 20.7.", "The mean plasma frequency is 2.13 eV for the majority spin and 1.78 eV for the minority spin, which add in squares. In these sums the two spins have 0.09 and 0.47 states per eV and atom, with root-mean-square velocities of 4.75 and 1.73 × 10⁵ m/s. With one relaxation time, the current's spin polarisation is 17%, in favour of the majority spin.", "The remaining notes are on the crystal's structure and ground state.", "The magnetic order is undecided, since the lowest states are too close to rank with confidence."]}, "run_times": {"this_property": ["r²SCAN single point with band energies, 13 runs (20 atoms, 1,024 k-points, spin-polarised): from 60 s (bands at 45 k-points) to 2.4 min (bands at 160 k-points) on 16 vCPUs, summing to 21 min.", "BoltzTraP2, band interpolation and Boltzmann transport, 4 runs (20 atoms): from 8 s (29 bands, 45 irreducible k-points) to 14 s (30 bands, 588 irreducible k-points) on 4 vCPUs (Intel Xeon), summing to 42 s.", "Together these used 5.7 vCPU-hours."]}}